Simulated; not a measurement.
{"formula": "InGa2AlSe6", "space_group": "C2/c", "property": "band gap", "method": {"name": "HSE06, without phonons or spin–orbit coupling, but for the values that name the coupling", "program": "dft", "known_error": "In our tests on 150 semiconductors to which it gave 1 to 4 eV, HSE06 missed the measured gap by 0.3 eV on average, and was up to about 1 eV too narrow in ionic ones."}, "caution": "The crystal's structure or ground state is in some doubt; see the notes after the results.", "structure": {"cell": {"a": 12.575, "b": 11.524, "c": 6.67, "beta": 102.33}, "sites": [["In", "4e", 0, 0.2362, 0.25], ["Ga", "8f", 0.19, 0.0931, 0.7989], ["Al", "4e", 0, 0.6001, 0.25], ["Se", "8f", 0.1093, 0.4219, 0.1161], ["Se", "8f", 0.132, 0.2696, 0.6188], ["Se", "8f", 0.1292, 0.0788, 0.1113]], "relaxed_in": "r²SCAN+rVV10", "starting_structure": "a calculated one from the Alexandria database"}, "values": {"band_gap_eV": 1.13, "gap_type": "direct", "valence_top_at": "Γ", "conduction_bottom_at": "Γ", "least_direct_gap_eV": 1.13, "band_gap_with_spin_orbit_eV": 1.09}, "ground_state": {"method": "r²SCAN+rVV10", "program": "dft", "energy_above_hull_meV_per_atom": 68, "band_gap_eV": 0.74, "magnetic_order": "none"}, "notes_on_the_results": {"notes": ["The gap with spin–orbit coupling is HSE06's, less the 0.04 eV that the coupling takes from the gap in r²SCAN on this structure.", "The remaining notes are on the crystal's structure and ground state.", "The crystal's relaxation moved far from the starting structure."]}, "run_times": {"this_property": ["HSE06 single point with band energies (20 atoms, 36 k-points, bands at 7 k-points): 63 s on 32 vCPUs (Intel Xeon).", "r²SCAN single point (20 atoms, 24 k-points): 17 s on 4 vCPUs (Intel Xeon).", "r²SCAN single point (20 atoms, 90 k-points): 21 s on 16 vCPUs (Intel Xeon).", "r²SCAN single point with band energies, 4 runs (20 atoms, 48 k-points): from 8 s (bands at 21 k-points) to 31 s (bands at 89 k-points) on 16 vCPUs, summing to 74 s.", "r²SCAN+SOC single point with band energies (20 atoms, 36 k-points, with a search for the band edges over many further k-points): 47 s on 16 vCPUs (Intel Xeon).", "Together these used 73 vCPU-minutes.", "Of these, the runs added for a study of the band edges with spin–orbit coupling (methods run: r²SCAN, r²SCAN+SOC) used 39 vCPU-minutes.", "A calculation may also rest on runs that weren't added for it."]}}